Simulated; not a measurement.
{"formula": "Ca2HfRuO6", "space_group": "P2_1/c", "property": "Bader charges", "method": {"name": "r²SCAN, with Bader's analysis of the density", "program": "our DFT code", "known_error": "In our tests on over 100 crystals, our DFT code's and VASP's mean charges of an element differed by 0.01 e in the median, and by about 0.3 e at most, in perchlorates, where our DFT code's match a calculation with all the electrons."}, "notes": ["A Bader charge is not an oxidation state: in a salt it's usually smaller, and in an alloy it also counts how the atoms share the space.", "Our own script averages the atoms' charges, and gives any maximum of the density on a bond between two like atoms of a non-metal or metalloid to those atoms.", "Electrons between the atoms, as in an electride, count as an atom's unless the density has a maximum there.", "The values leave out spin–orbit coupling.", "The remaining notes are on the crystal's structure and ground state.", "Without a U, r²SCAN can turn an insulating oxide or halide with moments into a metal.", "The magnetic orders were compared without spin–orbit coupling, which is strong on Ru, and can change which is lowest.", "r²SCAN can give a metal moments that are too large, or that the real one lacks, and can choose the wrong order."], "caution": "The crystal's structure or ground state is in some doubt; see the notes after the results.", "structure": {"cell": {"a": 5.472, "b": 5.635, "c": 9.457, "beta": 124.37}, "sites": [["Ca", "4e", 0.2677, 0.0548, 0.7526], ["Hf", "2a", 0, 0, 0], ["Ru", "2d", 0.5, 0, 0.5], ["O", "4e", 0.1596, 0.028, 0.2561], ["O", "4e", 0.2546, 0.6994, 0.0482], ["O", "4e", 0.3518, 0.2058, 0.0501]], "relaxed_in": "r²SCAN", "starting_structure": "a calculated one from the Alexandria database"}, "values": {"mean_charges_e": {"Ca": 1.6, "Hf": 2.64, "Ru": 1.88, "O": -1.29}, "mean_basin_volumes_Å3": {"Ca": 11.5, "Hf": 9.8, "Ru": 10.6, "O": 12.8}}, "ground_state": {"method": "r²SCAN", "program": "our DFT code", "energy_above_hull_meV_per_atom": 25, "magnetic_order": "ferromagnetic"}, "notes_on_the_results": {"notes": ["The remaining notes are on the crystal's structure and ground state.", "The gap depends on the magnetic order: on the k-points of the final runs in r²SCAN, an order with opposed spins at +8.0 meV per Ru has a gap of about 0.3 eV, where the given order has none."]}, "run_times": {"this_property": ["Our DFT code, r²SCAN single point with Bader charges (20 atoms, 448 k-points, spin-polarised): 75 s on 16 vCPUs (AMD EPYC)."]}}